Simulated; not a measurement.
{"property": "hyperfine couplings of a paramagnetic defect, as ESR and ENDOR would see them", "host": "bulk hexagonal BN", "formula": "BN", "defect": "Si on a site of B next to a vacancy of N", "symbol": "Si_B–v_N", "charge": -1, "spin_S": "1/2", "method": "Every coupling is calculated by DFT, and not measured, in the plane-wave PAW program VASP 6.6.1 (a patched build), with the tensors as in Szász, Hornos, Marsman and Gali (Phys. Rev. B 88, 075202). Each is under its method's name: the screened hybrid HSE06; DD-PBE0, an unscreened hybrid with a share of 1/ε∞ = 0.262 of exact exchange (with ε∞ from r²SCAN in our DFT code); the meta-GGA r²SCAN; or the GGA PBEsol. With less exact exchange a trapped carrier tends to spread further. The cell has 168 sites, on the measured lattice (Wyckoff, Crystal Structures, volume 1, 1963), with the Γ point alone, a cutoff of 400 eV and the PAW files B, N and Si_GW. The starting structure and the spin came from an earlier search over sites, shapes and spins, in r²SCAN and HSE06 in our DFT code. HSE06 relaxed it at that spin, aiming at forces under 0.05 eV/Å. Each method was then made self-consistent at that one structure and spin, from HSE06's orbitals. The contact term includes VASP's perturbative term for the core's polarisation at B and N, which VASP finds with a GGA's potential in every method. It leaves out the frozen core's polarisation at Si. The calculation is scalar-relativistic, with no spin–orbit coupling, and so has no g shift and no orbital term. It has no vibrations either. Nuclear spins, moments and abundances are from EasySpin's table, after Stone (IAEA INDC(NDS)-0658 and 0650).", "lab_check": "For nuclei other than transition-metal guests' own, the method passed its check against 73 measured couplings of 45 centres: HSE06's median error in a coupling's size was 7%, with 65 within 30%. DD-PBE0's was 7%, r²SCAN's 10% and PBEsol's 19%. HSE06's median error in 16 measured quadrupole couplings' sizes was 8%, and 58 of 71 centres had the point group of their source's model. Signs weren't checked, and many of the measured values were read from abstracts or from others' tables. Another 8 measured centres have no finished calculation.", "known_error": "In tests in HSE06 on a few centres, the largest coupling of the atom with the most spin changed by up to 7% in a cell twice as large (5 centres, in SiC, AlN, Si₃N₄ and HfO₂), by up to 3% with a higher cutoff and finer grids (9 centres), and by under 1% when relaxed further (10). In the first two of those tests, weaker couplings changed by up to 11% and 6%. All of those were at the Γ point. For five more centres in smaller cells of InGaZnO₄, In₂O₃ and ZnO, three of them at a mean-value point, the higher cutoff and finer grids changed none by over 4%. In narrower gaps the spin reaches further, and the errors are larger: for Se⁺ in Si, in PBEsol, 512 sites on a mesh changed the nearest Si's coupling by about 20%, and a weaker one by over a factor of two. Each PAW file was tested on a few small radicals or free ions, against all-electron X2C in PySCF in the same functional, with the coupling's operator by our own code. Each isotope below has VASP's error in a for the worst test with s-like spin, and for the worst with pure p or d spin, whose a comes from polarisation alone, where there was such a test. Those errors are percentages of the all-electron HSE06 value, and a positive one lies on the side away from zero. With p or d spin, much of r²SCAN's and PBEsol's difference from HSE06 in a is this error in the core's treatment, so b and the atoms' spins compare the functionals more fairly. The field gradients weren't tested in that way. Quadrupole couplings of B, Zn, Ga, Ge and In may be somewhat off. Searching 61 defects again, with three times the random moves, found a lower state at 7 of their 183 stable charges (4%).", "definitions": "Couplings are for H = S·A·I, with the state's whole spin S, and include the sign of the isotope's magnetic moment. The isotropic part a is the contact term. The axial part b is half of the dipolar principal value of largest size, so an axial tensor has a + 2b along its axis and a − b across it. At g = 2, 28.0 MHz splits a line by 1 mT. Vzz is the electric field gradient's principal value of largest size, and η is |Vxx − Vyy|/|Vzz|. In the methods other than HSE06, b and Vzz are from the principal values whose axes lie nearest to HSE06's. An atom's spin is the net spin, in electrons, of all the space that is nearer to it than to any other atom, so a vacancy's is shared among its neighbours. The parts by angular momentum are those within its PAW sphere, which misses much of a diffuse orbital and can take in some of a neighbour's. Places are in Å from the defect's middle. They and the axes are in the Cartesian frame of the primitive cell below. A small v is a vacancy.", "structure_in_HSE06": {"in_words": "One Si lies about midway between a 3-fold site of B and a 3-fold site of N, both empty, with 2 N at 1.85 to 1.86 Å and 2 B at 1.96 to 1.97 Å.", "atoms_as_element_x_y_z_spin": ["Si 0.00 0.00 0.00 0.38", "N 0.47 1.78 0.09 0.02", "N 1.80 -0.49 -0.08 0.02", "B -0.53 -1.88 0.19 0.16", "B -1.90 0.48 -0.18 0.16"]}, "spin_on_all_atoms_by_element": {"HSE06": {"B": 0.45, "N": 0.18, "Si": 0.38}, "DD-PBE0": {"B": 0.44, "N": 0.18, "Si": 0.38}, "r²SCAN": {"B": 0.44, "N": 0.18, "Si": 0.37}, "PBEsol": {"B": 0.49, "N": 0.19, "Si": 0.32}}, "isotopes": {"²⁹Si": {"I": "1/2", "γ/2π_MHz/T": -8.465, "natural_abundance_percent": 4.6832, "tests_on_radicals": {"with s-like spin": {"all_electron_a_in_HSE06_MHz": -416, "VASP's_error_percent": {"HSE06": 1, "r²SCAN": -5, "PBEsol": 2}}, "with pure p spin": {"all_electron_a_in_HSE06_MHz": -145, "VASP's_error_percent": {"HSE06": 3, "r²SCAN": -15, "PBEsol": 8}}, "VASP's_error_in_b_in_HSE06_percent": -1}}, "¹¹B": {"I": "3/2", "γ/2π_MHz/T": 13.663, "Q_barn": 0.04059, "natural_abundance_percent": 80.1, "tests_on_radicals": {"with s-like spin": {"all_electron_a_in_HSE06_MHz": 375, "VASP's_error_percent": {"HSE06": 1, "r²SCAN": 2, "PBEsol": 4}}, "with pure p spin": {"all_electron_a_in_HSE06_MHz": -22.0, "VASP's_error_percent": {"HSE06": 99, "r²SCAN": -81, "PBEsol": 5}}, "VASP's_error_in_b_in_HSE06_percent": 2}}, "¹⁴N": {"I": "1", "γ/2π_MHz/T": 3.078, "Q_barn": 0.02044, "natural_abundance_percent": 99.632, "tests_on_radicals": {"with s-like spin": {"all_electron_a_in_HSE06_MHz": 127, "VASP's_error_percent": {"HSE06": 2, "r²SCAN": 13, "PBEsol": 5}}, "with pure p spin": {"all_electron_a_in_HSE06_MHz": 26.2, "VASP's_error_percent": {"HSE06": 6, "r²SCAN": 67, "PBEsol": 22}}, "VASP's_error_in_b_in_HSE06_percent": 3}}}, "about_the_shells": "No symmetry was imposed on the runs. The approximate point group has those of the crystal's operations that keep the nearby atoms within 0.07 Å (0.2 Å in a flexible network, if its bonds match), and the main spins and their couplings within 15%, in HSE06 or on a mesh if one was run. Spins and tensors are averaged over it, since the supercell and its k-point often have less symmetry than the defect. Where they split like nuclei by more than that, the group found is too low. A shell is the nuclei of one element that lie about as far from the defect's middle and whose principal values match within about 5% of the largest, by symmetry or by chance. Its values are their mean, and its place, neighbours and axis are those of one of them. Only the defect's own atoms, those with the most spin and the most strongly coupled are given, and none that lies nearly as close to the defect's image in the next cell. The values are for one frozen structure, whose spin can be gathered on fewer atoms than ESR finds. A real centre that hops or tunnels between like distortions shows their average, and one on another of the host's sites may differ.", "approximate_point_group": "C2", "shells": [{"nucleus": "²⁹Si", "count": 1, "role": "the defect's own and the one with the most spin in HSE06", "place_Å": "0.00 0.00 0.00", "neighbours": "2 N at 1.85 to 1.86 Å and 2 B at 1.96 to 1.97 Å", "spin_on_each_atom": {"HSE06": 0.377, "DD-PBE0": 0.379, "r²SCAN": 0.374, "PBEsol": 0.323}, "spin_in_its_sphere_in_HSE06": {"s": 0.006, "p": 0.142, "d": 0.022}, "isotropic_a_MHz": {"HSE06": -25.1, "DD-PBE0": -25.7, "r²SCAN": -50.3}, "axial_b_MHz": {"HSE06": -47.1, "DD-PBE0": -47.4, "r²SCAN": -46.6, "PBEsol": -41.2}, "principal_values_in_HSE06_MHz": [-119, 22.9, 21.1], "axis_of_b_in_HSE06": "-0.21 0.36 0.91"}, {"nucleus": "¹¹B", "count": 2, "place_Å": "-0.53 -1.88 0.19", "from_the_nearest_atom_with_the_most_spin_Å": 1.96, "neighbours": "2 N at 1.43 to 1.48 Å and 1 Si at 1.96 Å", "spin_on_each_atom": {"HSE06": 0.158, "DD-PBE0": 0.157, "r²SCAN": 0.158, "PBEsol": 0.171}, "spin_in_its_sphere_in_HSE06": {"s": 0.007, "p": 0.061}, "isotropic_a_MHz": {"HSE06": 26.8, "DD-PBE0": 26.4, "r²SCAN": 38.6, "PBEsol": 43.3}, "core's_part_of_a_in_HSE06_MHz": -10.0, "axial_b_MHz": {"HSE06": 12.1, "DD-PBE0": 12.1, "r²SCAN": 13.4, "PBEsol": 12.3}, "principal_values_in_HSE06_MHz": [51.0, 17.2, 12.2], "axis_of_b_in_HSE06": "-0.08 -0.66 0.74", "quadrupole_coupling_eQVzz/h_MHz": {"HSE06": 3.75, "DD-PBE0": 3.77, "r²SCAN": 3.69, "PBEsol": 3.4}, "η_in_HSE06": 0.37}, {"nucleus": "¹⁴N", "count": 2, "place_Å": "1.80 -0.49 -0.08", "from_the_nearest_atom_with_the_most_spin_Å": 1.86, "neighbours": "2 B at 1.42 to 1.43 Å and 1 Si at 1.86 Å", "spin_on_each_atom": {"HSE06": 0.023, "DD-PBE0": 0.023, "r²SCAN": 0.025, "PBEsol": 0.026}, "spin_in_its_sphere_in_HSE06": {"s": 0.002, "p": 0.009}, "isotropic_a_MHz": {"HSE06": 7.35, "DD-PBE0": 7.34, "r²SCAN": 9.57, "PBEsol": 8.45}, "core's_part_of_a_in_HSE06_MHz": -0.64, "axial_b_MHz": {"HSE06": 1.02, "DD-PBE0": 1.03, "r²SCAN": 1.14, "PBEsol": 1.11}, "principal_values_in_HSE06_MHz": [9.4, 6.4, 6.26], "axis_of_b_in_HSE06": "0.79 -0.17 0.59", "quadrupole_coupling_eQVzz/h_MHz": {"HSE06": -0.54, "DD-PBE0": -0.54, "r²SCAN": -0.57, "PBEsol": -0.59}, "η_in_HSE06": 0.58}, {"nucleus": "¹⁴N", "count": 2, "place_Å": "0.66 -2.68 0.10", "from_the_nearest_atom_with_the_most_spin_Å": 2.76, "neighbours": "3 B at 1.40 to 1.44 Å", "spin_on_each_atom": {"HSE06": 0.018, "DD-PBE0": 0.018, "r²SCAN": 0.02, "PBEsol": 0.022}, "spin_in_its_sphere_in_HSE06": {"s": 0.001, "p": 0.009}, "isotropic_a_MHz": {"HSE06": 2.83, "DD-PBE0": 2.81, "r²SCAN": 4.53, "PBEsol": 3.18}, "core's_part_of_a_in_HSE06_MHz": -0.76, "axial_b_MHz": {"HSE06": 1.29, "DD-PBE0": 1.29, "r²SCAN": 1.5, "PBEsol": 1.37}, "principal_values_in_HSE06_MHz": [5.4, 1.71, 1.37], "axis_of_b_in_HSE06": "0.43 -0.63 0.65", "quadrupole_coupling_eQVzz/h_MHz": {"HSE06": 0.6, "DD-PBE0": 0.59, "r²SCAN": 0.65, "PBEsol": 0.75}, "η_in_HSE06": 0.85}, {"nucleus": "¹¹B", "count": 2, "place_Å": "0.62 -4.08 0.05", "from_the_nearest_atom_with_the_most_spin_Å": 4.13, "neighbours": "3 N at 1.40 to 1.44 Å", "spin_on_each_atom": {"HSE06": 0.006, "DD-PBE0": 0.006, "r²SCAN": 0.007, "PBEsol": 0.008}, "spin_in_its_sphere_in_HSE06": {"s": 0.001, "p": 0.004}, "isotropic_a_MHz": {"HSE06": 3.01, "DD-PBE0": 2.98, "r²SCAN": 4.05, "PBEsol": 4.09}, "core's_part_of_a_in_HSE06_MHz": -0.63, "axial_b_MHz": {"HSE06": 0.86, "DD-PBE0": 0.85, "r²SCAN": 1.04, "PBEsol": 0.98}, "principal_values_in_HSE06_MHz": [4.72, 2.38, 1.91], "axis_of_b_in_HSE06": "0.05 0.82 0.57", "quadrupole_coupling_eQVzz/h_MHz": {"HSE06": 3.78, "DD-PBE0": 3.8, "r²SCAN": 3.81, "PBEsol": 3.5}, "η_in_HSE06": 0.12}, {"nucleus": "¹¹B", "count": 2, "place_Å": "3.01 0.27 -0.04", "from_the_nearest_atom_with_the_most_spin_Å": 3.02, "neighbours": "3 N at 1.43 to 1.47 Å", "spin_on_each_atom": {"HSE06": 0.006, "DD-PBE0": 0.006, "r²SCAN": 0.006, "PBEsol": 0.005}, "spin_in_its_sphere_in_HSE06": {"s": 0.001, "p": 0.003}, "isotropic_a_MHz": {"HSE06": 2.71, "DD-PBE0": 2.7, "r²SCAN": 3.46, "PBEsol": 3.12}, "core's_part_of_a_in_HSE06_MHz": -0.45, "axial_b_MHz": {"HSE06": 0.59, "DD-PBE0": 0.59, "r²SCAN": 0.66, "PBEsol": 0.6}, "principal_values_in_HSE06_MHz": [3.88, 2.33, 1.91], "axis_of_b_in_HSE06": "0.77 0.42 -0.48", "quadrupole_coupling_eQVzz/h_MHz": {"HSE06": 3.59, "DD-PBE0": 3.61, "r²SCAN": 3.61, "PBEsol": 3.32}, "η_in_HSE06": 0.21}, {"nucleus": "¹¹B", "count": 2, "place_Å": "1.87 -1.91 0.00", "from_the_nearest_atom_with_the_most_spin_Å": 2.68, "neighbours": "3 N at 1.42 to 1.44 Å", "spin_on_each_atom": {"HSE06": 0.015, "DD-PBE0": 0.015, "r²SCAN": 0.014, "PBEsol": 0.016}, "spin_in_its_sphere_in_HSE06": {"s": 0.001, "p": 0.009}, "isotropic_a_MHz": {"HSE06": 1.55, "DD-PBE0": 1.58, "r²SCAN": 2.4, "PBEsol": 1.79}, "core's_part_of_a_in_HSE06_MHz": -1.73, "axial_b_MHz": {"HSE06": 1.03, "DD-PBE0": 1.03, "r²SCAN": 1.03, "PBEsol": 1.11}, "principal_values_in_HSE06_MHz": [3.61, 1.25, -0.21], "axis_of_b_in_HSE06": "0.54 0.07 0.84", "quadrupole_coupling_eQVzz/h_MHz": {"HSE06": 3.74, "DD-PBE0": 3.76, "r²SCAN": 3.78, "PBEsol": 3.46}, "η_in_HSE06": 0.15}, {"nucleus": "¹¹B", "count": 1, "place_Å": "-3.11 -1.78 0.01", "from_the_nearest_atom_with_the_most_spin_Å": 3.58, "neighbours": "3 N at 1.45 to 1.48 Å", "spin_on_each_atom": {"HSE06": 0.017, "DD-PBE0": 0.017, "r²SCAN": 0.016, "PBEsol": 0.02}, "spin_in_its_sphere_in_HSE06": {"s": 0.001, "p": 0.011}, "isotropic_a_MHz": {"HSE06": 0.95, "DD-PBE0": 0.99, "r²SCAN": 1.45, "PBEsol": 0.88}, "core's_part_of_a_in_HSE06_MHz": -2.06, "axial_b_MHz": {"HSE06": 1.17, "DD-PBE0": 1.15, "r²SCAN": 1.13, "PBEsol": 1.46}, "principal_values_in_HSE06_MHz": [3.29, -0.96, 0.52], "axis_of_b_in_HSE06": "-0.20 0.35 0.91", "quadrupole_coupling_eQVzz/h_MHz": {"HSE06": 3.58, "DD-PBE0": 3.6, "r²SCAN": 3.59, "PBEsol": 3.27}, "η_in_HSE06": 0.14}], "agreement_between_methods": {"about": "Each is against HSE06. The overlap is 1 − Σ|s − s′|/Σ(|s| + |s′|) over all atoms, and is 1 where their spins are the same. The counts and the mean are over the shells above that have a principal value of 5 MHz or more in HSE06, and the mean is of the changes' sizes, in the principal value whose axis lies nearest to that of HSE06's largest. DD-PBE0 has nearly HSE06's share of exact exchange in this host, so their agreement is little test.", "DD-PBE0": {"overlap_of_the_atoms'_spins": 1.0, "shells_with_the_same_sign_of_a": "4 of 4", "same_strongest_shell": true, "mean_change_in_the_largest_principal_value_percent": 1}, "r²SCAN": {"overlap_of_the_atoms'_spins": 0.99, "shells_with_the_same_sign_of_a": "4 of 4", "same_strongest_shell": true, "mean_change_in_the_largest_principal_value_percent": 29}, "PBEsol": {"overlap_of_the_atoms'_spins": 0.93, "shells_with_the_same_sign_of_a": "4 of 4", "same_strongest_shell": true, "mean_change_in_the_largest_principal_value_percent": 19}}, "host_crystal": {"space_group": "P6_3/mmc", "primitive_cell_Å": ["2.5040 0.0000 0.0000", "-1.2520 2.1685 0.0000", "0.0000 0.0000 6.6610"], "supercell_matrix": [[-2, 3, -1], [-2, 3, 1], [5, 3, -1]], "nearest_image_Å": 12.8}, "run_times": ["a rough start in PBEsol or PBEsol+U, an HSE06 relaxation, and the couplings in HSE06 and then in the three other methods, in VASP (167 atoms): 1,977 s on 16 vCPUs (AMD EPYC)."]}